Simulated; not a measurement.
{"film": "amorphous In–Ga–Zn oxide (In:Ga:Zn = 10:1:1)", "defect": "one H in an oxygen vacancy", "method": "Plane-wave PAW DFT in VASP 6.6.1, with the potentials In_d, Ga_d_GW, Zn, O and H, at 450 eV, in a periodic amorphous cell of about 72 metal atoms, made self-consistent at the one k-point (¼, ¼, ¼). Each run begins with a rough one in PBEsol, which in a charged cell gives a BRMIX warning, as it starts from neutral atoms. Every run is a single point at a structure that r²SCAN relaxed in our DFT code, in a cell that a learned potential had quenched. A defect's structure is a minimum from a search about one site. It needn't be the lowest there, nor its charge the stable one. The cell has one defect for about 100 O, and a uniform background cancels any charge. Its O are matched to the perfect film's by the least movement, which also names any vacant site, and a distance from the defect is from the nearest of that site and its H. r²SCAN and LAK are meta-GGAs, and HSE06 is a screened hybrid. A shift is a core electron's binding energy, as XPS sees it, less its element's mean in the perfect cell. An initial-state shift has no hole, and is that of the depth of r²SCAN's 1s level, for the metals too. A shift with the hole comes from the cost in total energy of taking an electron from one atom's O 1s, In 3d, Ga 2p or Zn 2p shell and out of the cell, while the valence electrons relax, without spin, and the atoms and the other core electrons are held. That cost less the 1s level's depth is set against its mean over eight O, or two atoms of that metal, drawn at random from the perfect cell, and the difference is added to the initial-state shift. A defect's cell is aligned with the perfect one on the levels of the half of the atoms that lie furthest from the defect. The atoms described are any hydroxyl's O, the nearest metal to any H on metal and, where electrons are trapped, the nearby metal or pair of metals whose spheres gain most s electrons in r²SCAN. Beside an H, those must also match the metals that hold the electrons in our DFT code. If that leaves no O or no metal, the most changed one is added, which is that within 4 Å whose 1s level the defect moves most, up or down. In, Ga and Zn count as bonded to O within 2.65, 2.35 and 2.5 Å, and to H within 2.45, 2.2 and 2.25, and H to O within 1.3.", "film's_making": "The film is modelled by 7 cubic, periodic and stoichiometric cells of 177 atoms, with no surface and no hydrogen of their own. A learned potential cooled each from a melt, at 30 K/ps from 1,900 to 700 K, at no pressure. Most compositions were cooled more slowly, but those like this one then tend to crystallise. 1 more of this film's cells was dropped for beginning to crystallise. r²SCAN relaxed the cells to zero pressure, though a cube keeps a shear stress of about 1 GPa, and aged them: it put a vacancy (neutral, and +2) or a proton at each O, or a hydride beside each metal atom, relaxed, undid that and relaxed again, and kept any form that was over 0.04 eV lower with no O–O or metal–metal bond. A wider search can still find lower ones. A sputtered or ALD film isn't made so, and its structure may differ.", "known_errors": "An initial-state shift can have the wrong sign beside a defect: in our first 450 or so defects, r²SCAN's hole added 0.4 to 1.0 eV at a hydroxyl, and took 0.3 to 1.0 eV from a metal with trapped electrons, 0.2 ± 0.1 from a hydride's metal and 0.1 ± 0.2 from an O beside a vacancy. Beside a charged defect that was alone, with no free carriers, the shifts would be roughly 0.2 eV higher for each positive charge and lower for each negative one, which can be 100% of them, and that isn't added. The few drawn atoms leave the zero of the shifts with a hole unsure by about 0.04 eV, or 8% of a shift of 0.5 eV. In five defects' cells, a cutoff of 600 eV or four k-points moved r²SCAN's shifts by at most 0.01 eV, or 2% of their mean size. Between gases, such shifts were within about 5% of those of PySCF with all electrons, though each metal had only two or three gases. No larger cell was tried, and no second code has repeated a film.", "lab_check": "Against hydroxyls' measured O 1s shifts in eight crystalline hydroxides and oxyhydroxides, r²SCAN's were 14% (0.16 eV) off on average, mostly too small, which passes our bar of 25%. LAK's and HSE06's were 12% off. In amorphous InGaZnO₄, ZnGa₂O₄ and ZnAl₂O₄, seven separations of O 1s from a metal's line, less the same in that metal's own oxide, were 92% (0.23 eV) off in r²SCAN, which misses that bar, though the sources themselves scatter by 0.1 to 0.3 eV. The shifts of metal–metal bonds in GaSe and InSe had the right sign and were 33% too small, but are too few for a test. No shift at a vacancy or a hydride was checked.", "series": "XPS shifts: single H atoms in oxygen vacancies in amorphous In–Ga–Zn oxide (In:Ga:Zn = 10:1:1)", "cell": {"name": "cell 3, site 85", "atoms_with_no_defect": "In60 Ga6 Zn6 O105", "side_Å": 13.24, "film's_density_g/cm³": 6.57}, "charge": "+1", "hydrogen_is": "H on metal", "metals_about_the_vacant_site_in_the_perfect_film": "In4", "atoms_within_4_Å_of_the_defect_or_described_below,_by_their_numbers_in_this_cell,_xyz_in_Å": "the vacant site: -0.30 -0.10 -0.53; H 176: 0.00 0.00 0.00; O 118: -1.19 0.60 -1.95; In 28: -0.26 -0.98 1.54; In 31: 0.66 1.74 -0.87; In 18: -2.49 -0.76 -0.97; In 41: 0.19 -0.98 -2.92; O 146: 1.46 0.52 -2.37; O 94: -0.42 0.92 2.49; O 105: -1.76 -2.11 0.54; O 128: 2.19 1.55 0.74; O 79: 1.72 -1.59 1.58; O 96: 0.99 -2.60 -1.49; O 88: -3.03 0.78 0.28; O 132: -1.56 -2.07 -2.43; O 161: -0.47 3.05 0.37; In 12: -2.07 2.15 1.58; In 3: -0.96 -3.54 -0.99; In 32: 1.44 1.93 2.72; In 50: 3.48 -0.18 1.35; In 49: -1.65 1.87 -3.49; O 119: -0.27 3.24 -2.36; In 39: 2.30 -3.14 0.09", "atoms": [{"line": "O 1s of atom 88", "is": "the most changed O within 4 Å", "neighbours_(and_how_many_O_each_metal_has)": "In at 2.06 Å (5 O), In at 2.11 Å (5 O), In at 2.11 Å (6 O)", "from_the_defect_Å": 2.98, "in_the_perfect_film": "In at 2.09 Å (6 O), In at 2.09 Å (6 O), In at 2.21 Å (6 O)", "moved_from_there_Å": 0.37, "initial-state_shift_in_r²SCAN_eV": 0.02, "of_which_the_change_from_the_perfect_film_eV": 0.55, "shift_with_the_hole_eV": {"r²SCAN": 0.01, "LAK": 0.04, "HSE06": 0.02}}, {"line": "In 3d of atom 28", "is": "the nearest metal to an H on metal", "neighbours": "O at 2.08, 2.13, 2.13 and 2.27 Å; H at 1.84 Å; nearest metal In at 3.31 Å", "from_the_defect_Å": 1.84, "in_the_perfect_film": "O at 2.07, 2.10, 2.11, 2.17 and 2.36 Å; nearest metal In at 3.17 Å", "moved_from_there_Å": 0.11, "initial-state_shift_in_r²SCAN_eV": 0.5, "of_which_the_change_from_the_perfect_film_eV": 0.13, "shift_with_the_hole_eV": {"r²SCAN": 0.31, "LAK": 0.31, "HSE06": 0.34}}], "other_atoms_within_4_Å": {"columns": "the atom (and its neighbours), its distance from the defect in Å, its initial-state shift in r²SCAN, and the change in that from the perfect film, in eV", "rows": ["O 118 (In4) 1.81 -0.18 0.02", "In 31 (6 O and 1 H, was 6 O) 2.05 0.03 0.16", "In 18 (5 O, was 6 O) 2.33 0.19 0.55", "In 41 (6 O) 2.59 -0.18 -0.17", "O 146 (In3) 2.62 -0.31 -0.31", "O 94 (In4) 2.69 0.51 -0.01", "O 105 (In4) 2.71 0.53 0.11", "O 128 (In4) 2.78 -0.04 -0.12", "O 79 (In3Zn) 2.83 0.48 -0.01", "O 96 (In4) 2.97 -0.23 -0.18", "O 132 (In4) 3.00 0.14 0.01", "O 161 (In4) 3.11 0.27 0.11", "In 12 (6 O) 3.37 0.05 0.15", "In 3 (6 O) 3.54 -0.08 -0.08", "In 32 (4 O, was 5 O) 3.63 0.51 0.03", "In 50 (6 O) 3.73 0.18 0.00", "In 49 (6 O, was 5 O) 3.80 -0.05 -0.35", "O 119 (In4) 3.81 0.20 -0.54", "In 39 (6 O) 3.90 0.02 -0.02"]}, "initial-state_shifts_in_r²SCAN_of_the_cell's_104_O": {"mean_change_from_the_perfect_film_of_the_11_within_4_Å_eV": -0.03, "greatest_eV": {"here": 1.1, "at_the_same_sites_in_the_perfect_film": 1.23}, "number_over_+0.8_eV": {"here": 1, "at_the_same_sites_in_the_perfect_film": 1}}, "rough_addition_to_the_shifts_beside_the_defect_if_it_were_alone,_with_no_background_or_free_carriers,_as_a_point_charge_in_the_film's_calculated_static_permittivity_eV": 0.17, "mean_seconds_for_one_hole_on_16_vCPUs,_with_the_last_two_starting_from_r²SCAN's_orbitals": {"the start in PBEsol": 192, "r²SCAN": 288, "LAK": 376, "HSE06": 1926}, "run_times": ["r²SCAN ground state, with core levels and field gradients, in VASP, 2 runs (177 atoms): 599 to 698 s each on 16 vCPUs (AMD EPYC, Intel Xeon).", "single points with a core hole in r²SCAN, then LAK, then HSE06, in VASP, 2 runs (177 atoms): 2,666 to 2,903 s each on 16 vCPUs (AMD EPYC).", "LAK ground state, with core levels and field gradients, in VASP (177 atoms): 860 s on 16 vCPUs (AMD EPYC).", "HSE06 ground state, with core levels and field gradients, in VASP (177 atoms): 2,025 s on 16 vCPUs (AMD EPYC)."]}